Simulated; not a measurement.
{"formula": "ScTiS", "space_group": "P4/nmm", "property": "plasma frequency and Fermi velocity", "method": {"name": "r²SCAN", "program": "The DFT code and BoltzTraP2 26.3.1", "known_error": "In our tests on 28 metals, its plasma frequencies missed the measured ones by 13% in the median and were mostly too high, most of all in the magnets Fe and FeSn, at 1.7 and 2.6 times the measured."}, "notes": ["BoltzTraP2 interpolated the bands from 413 irreducible k-points. The sums over the Fermi surface are at 300 K, without spin–orbit coupling. The plasma frequency is Drude's, unscreened. All electrons are taken to have one mean free path λ, which isn't calculated. Correlations that make electrons heavier are left out.", "These are the figures of the magnetic order that is given, and can change much with that order.", "The remaining notes are on the crystal's structure and ground state.", "r²SCAN can give a metal moments that are too large, or that the real one lacks, and can choose the wrong order."], "values": {"plasma_frequency_eV": 1.54, "rms_fermi_velocity_1e5_m_per_s": 2.71, "resistivity_times_mean_free_path_1e-16_ohm_m2": 65.2}, "structure": {"origin_choice": 2, "cell": {"a": 3.61, "c": 8.364}, "sites": [["Sc", "2c", 0.25, 0.25, 0.1922], ["Ti", "2c", 0.25, 0.25, 0.5641], ["S", "2c", 0.25, 0.25, 0.8622]], "relaxed_in": "r²SCAN", "starting_structure": "a calculated one from the Alexandria database"}, "ground_state": {"method": "r²SCAN", "program": "dft", "energy_above_hull_meV_per_atom": 57, "magnetic_order": "antiferromagnetic"}, "notes_on_the_results": {"notes": ["On their own k-mesh, these sums have 0.23 states per eV and atom at the Fermi level.", "The resistivity times λ is 64.8 × 10⁻¹⁶ Ω m² in the ab plane and 66.0 along c, with a harmonic mean of 65.2."]}, "run_times": {"this_property": ["r²SCAN single point with band energies, 5 runs (12 atoms, 392 k-points, spin-polarised): from 16 s (bands at 175 k-points) to 38 s (bands at 320 k-points) on 16 vCPUs, summing to 2.3 min.", "BoltzTraP2, band interpolation and Boltzmann transport, 3 runs (12 atoms, 14 bands): from 5 s (175 irreducible k-points) to 7 s (413 irreducible k-points) on 4 vCPUs (AMD EPYC), summing to 18 s.", "Together these used 38 vCPU-minutes."]}}